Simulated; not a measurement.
{"formula": "Sc8Ru2Zn", "space_group": "Imm2", "property": "Mössbauer parameters", "of": {"nucleus": "99Ru"}, "method": {"name": "r²SCAN", "program": "dft", "known_error": "In our tests its isomer shifts missed 11 measured ones by 0.06 mm/s on average, of a range of 1.9."}, "notes": ["The parameters are for atoms at rest. Velocities are for the γ ray of 89.4 keV. The coupling is eQVzz, for the excited level's tabulated quadrupole moment Q of +231 mb (Stone, IAEA, INDC(NDS)-0833, 2021).", "The isomer shift is against Ru metal, from the density at the nucleus by a straight line that is fitted to the measured shifts of 11 sites. Four of those are complex ions, which we calculated in salts of our own choice. We haven't compared this nucleus's calculated couplings with measured ones."], "values": {"sites": {"Ru": {"isomer_shift_mm_per_s": 0.17, "quadrupole_coupling_mm_per_s": 0.74, "Vzz_1e21_V_per_m2": 9.51, "asymmetry": 0.56, "Vzz_axis": "towards a neighbouring Sc"}}}, "structure": {"cell": {"a": 4.845, "b": 14.58, "c": 6.39}, "sites": [["Sc", "2a", 0, 0, 0], ["Sc", "2b", 0, 0.5, 0.2153], ["Sc", "4d", 0, 0.162, 0.6234], ["Sc", "4d", 0, 0.2095, 0.0902], ["Sc", "4d", 0, 0.3879, 0.7694], ["Ru", "4d", 0, 0.3289, 0.394], ["Zn", "2a", 0, 0, 0.4169]], "relaxed_in": "r²SCAN", "starting_structure": "a calculated one from the Alexandria database"}, "ground_state": {"method": "r²SCAN", "program": "dft", "energy_above_hull_meV_per_atom": 22, "magnetic_order": "none"}, "notes_on_the_results": {"notes": ["By Löwdin's projections, Ru's d orbitals hold 7.60 electrons, and dxy + dx²−y² − (dxz + dyz)/2 − dz² is −0.01, with z along the axis of Vzz. These counts move charge from anions to cations, so they compare only between sites with like neighbours, and to about 0.03 electron. A positive imbalance makes Vzz more positive, but uneven p orbitals, which aren't counted, often outweigh it."]}, "run_times": {"this_property": ["r²SCAN single point with electric field gradients, 2 runs (11 atoms): 18 s (432 k-points) and 33 s (1,024 k-points) on 16 vCPUs (AMD EPYC).", "r²SCAN single point (11 atoms, 432 k-points): 20 s on 16 vCPUs (AMD EPYC).", "Together these used 19 vCPU-minutes."]}}